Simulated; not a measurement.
{"formula": "CaCuF5", "space_group": "C2/c", "property": "refractive index and optical absorption", "method": {"name": "r²SCAN by independent particles, moved to HSE06's gap, without excitons, local fields, phonons or spin–orbit coupling", "program": "dft", "known_error": "We have no test on magnets, and in our tests on 54 other crystals with direct gaps over 1.2 eV, it missed the refractive index measured below the gap by 3% on average."}, "notes": ["The onsets share the error of HSE06's gap. In our tests on 44 magnetic insulators of 3d metals, HSE06 missed the measured gap, mostly an edge of absorption, by 0.7 eV on average, and was usually too wide.", "The remaining notes are on the crystal's structure and ground state.", "r²SCAN can choose the wrong magnetic order, or give one to a crystal that really has none."], "caution": "Some of these results are doubtful; see the notes after them.", "values": {"refractive_index_at_long_wavelengths": 1.61, "electronic_permittivity": 2.6, "refractive_index_at_589_nm": 1.66, "refractive_index_at_589_nm_by_polarisation": {"perpendicular to the bc plane": 1.61, "along b": 1.62, "along c": 1.76}, "birefringence_at_long_wavelengths": 0.109, "birefringence_at_589_nm": 0.153, "abbe_number": 15, "onset_of_direct_absorption_at_1_per_μm_eV": 3.6, "onset_above_band_gap_eV": 0.01, "onset_of_direct_absorption_at_10_per_μm_eV": 4.2, "direct_absorption_at_589_nm_per_μm": 0, "efficiency_of_an_ideal_solar_cell_0.5_μm_thick_by_direct_absorption_percent": 0.9}, "structure": {"cell": {"a": 8.902, "b": 6.374, "c": 7.491, "beta": 114.98}, "sites": [["Ca", "4e", 0, 0.454, 0.25], ["Cu", "4a", 0, 0, 0], ["F", "4e", 0, 0.0663, 0.25], ["F", "8f", 0.0132, 0.293, 0.9747], ["F", "8f", 0.2278, 0.0221, 0.6173]], "relaxed_in": "r²SCAN", "starting_structure": "a calculated one from the Alexandria database"}, "ground_state": {"method": "r²SCAN", "program": "dft", "energy_above_hull_meV_per_atom": 9, "magnetic_order": "antiferromagnetic"}, "notes_on_the_results": {"notes": ["Every transition is moved up by 2.16 eV, which makes the least direct gap 3.59 eV, as in HSE06. That is also its band gap.", "The transition across r²SCAN's least direct gap is weak: its Kane energy 2|p|²/m is 0.09 eV, as a mean over polarisations. That is summed over the 2 transitions within about 0.03 eV of the lowest. No transition at that point up to 3.0 eV higher has a mean Kane energy of 1 eV.", "Some polarisation reaches 1 per μm at 3.59 eV, and at 3.82 eV all of them do, a spread of 0.24 eV. The first polarisation lies along c and the last perpendicular to the bc plane, 89° apart.", "Up to 11 eV, the mean ε₂, smoothed, has 6 peaks, of which the lowest in energy and the most prominent are 0.77 at 3.8 eV, 2.7 at 4.3 eV, 2.4 at 6.0 eV and 2.0 at 6.8 eV.", "The shift exceeds the gap that it corrects, so the strength of the absorption near the edge is uncertain. Where that absorption is strong, the index is uncertain too, even at long wavelengths. In a magnet one shift for all transitions is crude, and those within an ion's own shell, which colour many such crystals, are missing.", "The remaining notes are on the crystal's structure and ground state.", "The crystal's relaxation began in space group P-1 with 14 atoms in the primitive cell, and ended within 0.03 Å of the higher symmetry of space group C2/c.", "Without a U, the gap in r²SCAN of a compound with moments on an open d shell can be several times too narrow."]}, "run_times": {"this_property": ["HSE06 single point with band energies (28 atoms, 24 k-points, bands at 9 k-points, spin-polarised): 1.8 min on 16 vCPUs (AMD EPYC).", "r²SCAN single point with independent-particle optics, 2 runs (28 atoms, 120 k-points, spin-polarised): 60 s (1 k-point for the optics, 56 empty bands) and 45 min (103 empty bands) on 16 vCPUs (AMD EPYC).", "Together these used 13 vCPU-hours."]}}